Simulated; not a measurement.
{"formula": "NiIrCuGa", "space_group": "F-43m", "property": "Mössbauer parameters", "of": {"nucleus": "193Ir"}, "method": {"name": "r²SCAN", "program": "dft", "known_error": "In our tests its isomer shifts missed 7 measured ones by 0.12 mm/s on average, of a range of 2.5, but none was in an alloy."}, "notes": ["The parameters are for atoms at rest. They are calculated with harder PAW data than usual. Velocities are for the γ ray of 73 keV.", "The isomer shift is against Ir metal, from the density at the nucleus by a straight line that is fitted to the measured shifts of 7 sites. So few sites make the known error itself unsure, and five of them are complex ions, which we calculated in salts of our own choice.", "The values leave out spin–orbit coupling."], "values": {"sites": {"Ir": {"isomer_shift_mm_per_s": -0.58, "quadrupole_splitting_mm_per_s": 0}}}, "structure": {"cell": {"a": 5.843}, "sites": [["Ni", "4a", 0, 0, 0], ["Ir", "4b", 0.5, 0.5, 0.5], ["Cu", "4c", 0.25, 0.25, 0.25], ["Ga", "4d", 0.75, 0.75, 0.75]], "relaxed_in": "r²SCAN", "starting_structure": "a calculated one from the Alexandria database"}, "ground_state": {"method": "r²SCAN", "program": "dft", "energy_above_hull_meV_per_atom": 26, "magnetic_order": "none"}, "notes_on_the_results": {"notes": ["By Löwdin's projections, Ir's d orbitals hold 8.27 electrons. These counts move charge from anions to cations, so they compare only between sites with like neighbours, and to about 0.03 electron."]}, "run_times": {"this_property": ["r²SCAN single point with electric field gradients, 2 runs (4 atoms, 800 eV cutoff): 58 s (20×20×20 k-mesh) and 1.9 min (27×27×27 k-mesh) on 4 vCPUs (AMD EPYC).", "r²SCAN single point (4 atoms, 16×16×16 k-mesh): 16 s on 4 vCPUs (AMD EPYC).", "Together these used 13 vCPU-minutes."]}}